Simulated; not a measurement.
{"formula": "TiSn2O6", "space_group": "P4_2/mnm", "property": "orbital make-up of the electronic states", "method": {"name": "r²SCAN, with Löwdin's projections of the states", "program": "our DFT code", "known_error": "In our tests on 61 crystals, our DFT code and VASP agreed within 0.05 eV on a centre and 1 point on a share nine times in ten, but another choice of orbitals often changes a share by 10 to 60% of itself, and typically moves a centre by 0.1 eV, or by 0.3 for an early metal's d and 0.7 for a metal's p."}, "notes": ["Our DFT code projects the states on free atoms' orbitals, made orthogonal by Löwdin's method, and our own script averages over energy, so counts and shares are approximate.", "A shell's centre is the mean energy of the middle 80% of its filled states, over all its element's atoms, and its marks are the means around their 10% and 90% points. Its count includes its share of the bonds, so a formally empty shell has one too.", "What a shell has below the lowest energy that is counted, as in the 2s bands of N, O and F, is left out, so its count can be short.", "Energies are from the valence-band top, and states are counted down to −12 eV, or −17 for Sn 5s. A shell may have gaps between its marks, so its centre is a mean and needn't be a level. Weight in a distant band can pull a mark far out, and the centre too.", "The shares of the highest filled and the lowest empty state are means over any states that are degenerate with them. Those within 0.3 eV can differ, since a flatter band nearby can outweigh that state.", "The rest of the states lies in shells that aren't named, such as most elements' outer s, or in no orbital, as between the atoms. Most metals' empty p shells aren't projected on, so their neighbours' counts and shares take in part of that weight.", "These states are calculated without spin–orbit coupling, which would split Sn 5p.", "The remaining notes are on the crystal's structure and ground state.", "The gap in r²SCAN is typically 20 to 30% too narrow, by our tests."], "values": {"filled_shells": {"Ti 3d": {"electrons_per_atom": 1.9, "centre_eV": -3.43, "lower_mark_eV": -5.6, "upper_mark_eV": -1.7}, "Sn 5s": {"electrons_per_atom": 0.6, "centre_eV": -6.71, "lower_mark_eV": -7.6, "upper_mark_eV": -4.6}, "Sn 5p": {"electrons_per_atom": 0.8, "centre_eV": -4.15, "lower_mark_eV": -5.6, "upper_mark_eV": -2.3}, "O 2p": {"electrons_per_atom": 5.0, "centre_eV": -2.59, "lower_mark_eV": -5.5, "upper_mark_eV": -0.8}}, "shares_within_0.3_eV_of_the_valence_band_top_percent": {"O 2p": 99, "the rest": 1}, "shares_within_0.3_eV_of_the_conduction_band_bottom_percent": {"Ti 3d": 83, "Sn 5s": 12, "O 2p": 3, "Sn 5p": 1, "the rest": 1}, "shares_of_the_highest_filled_state_percent": {"O 2p": 100}, "shares_of_the_lowest_empty_state_percent": {"Ti 3d": 84, "Sn 5s": 14, "O 2p": 1, "the rest": 1}}, "structure": {"cell": {"a": 4.704, "c": 9.383}, "sites": [["Ti", "2a", 0, 0, 0], ["Sn", "4e", 0, 0, 0.3338], ["O", "4f", 0.2971, 0.2971, 0], ["O", "8j", 0.3089, 0.3089, 0.3395]], "relaxed_in": "r²SCAN", "starting_structure": "a calculated one from the Open Quantum Materials Database"}, "ground_state": {"method": "r²SCAN", "program": "our DFT code", "energy_above_hull_meV_per_atom": 33, "magnetic_order": "none"}, "run_times": {"this_property": ["Our DFT code, r²SCAN single point with density of states (18 atoms, 108 k-points, 864-point k-mesh for the density of states): 17 s on 16 vCPUs (AMD EPYC)."]}}